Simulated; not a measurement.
{"formula": "WOCl4", "space_group": "I4", "property": "the optical frequencies, with the atoms that move in each", "method": {"name": "lattice dynamics at Γ, starting from the crystal as relaxed in vdW-DF2", "program": "VASP 6.6.1", "run_in": "vdW-DF2", "as_run": ["VASP calculated the vibrations at Γ from displacements in vdW-DF2, for the relaxed crystal."], "in_general": "The harmonic frequencies at the zone centre of the primitive cell are calculated in the ground state's own method and magnetic order, for a metal or an insulator. They leave out the longitudinal shift, anharmonicity and the rest of the zone, so they can't show that a crystal is stable. Against 15 or more crystals' measurements, r²SCAN's and HSE06's highest frequency was typically 2 or 3% off, more if soft. Our DFT code gives the force constants, or VASP the forces on displaced atoms, from which our own scripts take them. The scripts impose the crystal's symmetry and the acoustic sum rule, and find the modes."}, "notes": ["VASP calculated the vibrations at Γ from displacements in vdW-DF2, for the relaxed crystal."], "values": {"lowest_optical_vibration_at_Γ_in_cm⁻¹": 70, "highest_vibration_at_Γ_without_the_longitudinal_shift_in_cm⁻¹": 774}, "structure": {"cell": {"a": 8.679, "c": 4.006}, "sites": [["W", "2a", 0, 0, 0], ["O", "2a", 0, 0, 0.4405], ["Cl", "8c", 0.0675, 0.7405, 0.9252]], "relaxed_in": "vdW-DF2", "starting_structure": "a measured one from the Crystallography Open Database"}, "notes_on_the_results": {"notes": ["Optical vibrations at Γ in cm⁻¹, each with the element that has the largest share of its kinetic energy: 70 (100% Cl), 105 (100% Cl), 121 (×2, 94% Cl), 137 (×2, 83% Cl), 157 (60% Cl), 205 (100% Cl), 294 (100% Cl), 313 (×2, 43% O), 339 (×2, 51% Cl), 360 (99% Cl), 774 (94% O). In a polar crystal these are the transverse frequencies.", "Each element's frequency in cm⁻¹, if one of its atoms moved in every primitive cell, all in step, with the other atoms held, as a root mean square over sites and directions: W 191, O 503 and Cl 209. The root mean square of all the frequencies at Γ, with the three acoustic ones as zero, is 278 cm⁻¹."]}, "run_times": {"this_calculation": ["VASP, vdW-DF2 forces in one displaced cell for Γ phonons, 12 runs (6 atoms, 160 k-points): 89 s to 3.8 min each on 16 vCPUs, summing to 33 min."]}}